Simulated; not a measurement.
{"formula": "YScRh", "space_group": "P2_1/m", "property": "plasma frequency and Fermi velocity", "method": {"name": "r²SCAN", "program": "The DFT code and BoltzTraP2 26.3.1", "known_error": "In our tests on 28 metals, its plasma frequencies missed the measured ones by 13% in the median and were mostly too high, most of all in the magnets Fe and FeSn, at 1.7 and 2.6 times the measured."}, "notes": ["BoltzTraP2 interpolated the bands from 3002 irreducible k-points. The sums over the Fermi surface are at 300 K, without spin–orbit coupling. The plasma frequency is Drude's, unscreened. All electrons are taken to have one mean free path λ, which isn't calculated. Correlations that make electrons heavier are left out."], "caution": "The crystal's structure or ground state is in some doubt; see the notes after the results.", "values": {"plasma_frequency_eV": 2.9, "rms_fermi_velocity_1e5_m_per_s": 2.63, "resistivity_times_mean_free_path_1e-16_ohm_m2": 16.8, "lowest_plasma_frequency_eV": 2.4, "highest_plasma_frequency_eV": 3.32, "resistivity_times_mean_free_path_along_best_axis_1e-16_ohm_m2": 13.3, "resistivity_times_mean_free_path_along_worst_axis_1e-16_ohm_m2": 22.0}, "structure": {"cell": {"a": 4.691, "b": 4.095, "c": 7.062, "beta": 91.32}, "sites": [["Y", "2e", 0.2371, 0.25, 0.368], ["Sc", "2e", 0.75, 0.25, 0.0067], ["Rh", "2e", 0.2077, 0.25, 0.7676]], "relaxed_in": "r²SCAN", "starting_structure": "a calculated one from the Alexandria database"}, "ground_state": {"method": "r²SCAN", "program": "dft", "energy_above_hull_meV_per_atom": 74, "magnetic_order": "none"}, "notes_on_the_results": {"notes": ["The plasma frequency is 3.32 eV at 6° from the normal to the bc plane, 2.90 at 6° from c and 2.40 along b, with a root mean square of 2.90. On their own k-mesh, these sums have 1.05 states per eV and atom at the Fermi level.", "The resistivity times λ is 13.3 × 10⁻¹⁶ Ω m² at 6° from a, 17.3 at 6° from the normal to the ab plane and 22.0 along b, with a harmonic mean of 16.8.", "The remaining notes are on the crystal's structure and ground state.", "The crystal lies 74 meV per atom above another structure of this formula, one built by analogy with a form of TbRhSb, in space group Pnma."]}, "run_times": {"this_property": ["r²SCAN single point with band energies (6 atoms, 336 k-points, bands at 162 k-points): 20 s on 4 vCPUs (Intel Xeon).", "r²SCAN single point with band energies, 7 runs (6 atoms, 336 k-points): from 10 s (bands at 320 k-points) to 30 s (bands at 1,080 k-points) on 16 vCPUs (Intel Xeon), summing to 2.1 min.", "BoltzTraP2, band interpolation and Boltzmann transport, 4 runs (6 atoms, 5 bands): from 4 s (162 irreducible k-points) to 73 s (3,002 irreducible k-points) on 4 vCPUs (AMD EPYC), summing to 95 s.", "Together these used 41 vCPU-minutes."]}}